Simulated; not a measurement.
{"formula": "Na4Zr2Si3O12", "space_group": "R-3c", "property": "Bader charges", "method": {"name": "r²SCAN, with Bader's analysis of the density", "program": "our DFT code", "known_error": "In our tests on over 100 crystals, our DFT code's and VASP's mean charges of an element differed by 0.01 e in the median, and by about 0.3 e at most, in perchlorates, where our DFT code's match a calculation with all the electrons."}, "notes": ["A Bader charge is not an oxidation state: in a salt it's usually smaller, and in an alloy it also counts how the atoms share the space.", "Our own script averages the atoms' charges, and gives any maximum of the density on a bond between two like atoms of a non-metal or metalloid to those atoms.", "The remaining notes are on the crystal's structure and ground state.", "A measured crystal that otherwise matches it is reported with a distortion to a lower symmetry, which the calculated one lacks.", "The gap in r²SCAN is typically 20 to 30% too narrow, by our tests."], "structure": {"cell": {"a": 9.225, "c": 21.987}, "sites": [["Na", "6b", 0, 0, 0], ["Na", "18e", 0.3675, 0, 0.25], ["Zr", "12c", 0, 0, 0.146], ["Si", "18e", 0.7022, 0, 0.25], ["O", "36f", 0.012, 0.2003, 0.6902], ["O", "36f", 0.0176, 0.1844, 0.417]], "relaxed_in": "r²SCAN", "starting_structure": "a measured one from the Crystallography Open Database"}, "values": {"mean_charges_e": {"Na": 0.9, "Zr": 2.75, "Si": 3.32, "O": -1.59}, "mean_basin_volumes_Å3": {"Na": 9.1, "Zr": 10.0, "Si": 2.8, "O": 17.1}}, "ground_state": {"method": "r²SCAN", "program": "our DFT code", "energy_above_hull_meV_per_atom": 2, "magnetic_order": "none"}, "notes_on_the_results": {"notes": ["The remaining notes are on the crystal's structure and ground state.", "The crystal's relaxation began in space group R3c with 42 atoms in the primitive cell, and ended within 0.03 Å of the higher symmetry of space group R-3c."]}, "run_times": {"this_property": ["Our DFT code, r²SCAN single point with Bader charges (42 atoms, 4×4×4 k-mesh): 29 s on 16 vCPUs (AMD EPYC)."]}}